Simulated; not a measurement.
{"formula": "Ca2RhIr3Ga4", "space_group": "P-4m2", "property": "Mössbauer parameters", "of": {"nucleus": "193Ir"}, "method": {"name": "r²SCAN", "program": "dft", "known_error": "These runs use's own PAW data, which differ from the ground state's."}, "notes": ["Spin–orbit coupling is left out, which can move the gradients at and beside Ir. In our tests it moved some heavy elements' by next to nothing, and Bi's in Bi₂Se₃ by over half."], "structure": {"cell": {"a": 4.246, "c": 10.065}, "sites": [["Ca", "2g", 0, 0.5, 0.2394], ["Rh", "1a", 0, 0, 0], ["Ir", "1b", 0.5, 0.5, 0], ["Ir", "2g", 0, 0.5, 0.6296], ["Ga", "1c", 0.5, 0.5, 0.5], ["Ga", "1d", 0, 0, 0.5], ["Ga", "2g", 0, 0.5, 0.8746]], "relaxed_in": "r²SCAN", "starting_structure": "a calculated one from the Alexandria database"}, "values": {"sites": {"Ir1": {"isomer_shift_mm_per_s": -0.02, "quadrupole_splitting_mm_per_s": 3.92, "Vzz_1e21_V_per_m2": 25.4, "asymmetry": 0, "Vzz_axis": "along c"}, "Ir2": {"isomer_shift_mm_per_s": 1.16, "quadrupole_splitting_mm_per_s": -1.02, "Vzz_1e21_V_per_m2": -6.63, "asymmetry": 0.12, "Vzz_axis": "along c (towards a neighbouring Ga)"}}, "mean_isomer_shift_mm_per_s": 0.76}, "ground_state": {"method": "r²SCAN", "program": "dft", "energy_above_hull_meV_per_atom": 0, "magnetic_order": "none"}, "notes_on_the_results": {"notes": ["The parameters are for atoms at rest. Velocities are for the γ ray of 73 keV. The splitting has the sign of eQVzz, for the ground level's tabulated quadrupole moment Q of +751 mb (Stone, IAEA, INDC(NDS)-0833, 2021). A site's number counts its element's sites in the structure's order.", "By Löwdin's projections in the DFT code, Ir1's d orbitals hold 8.19 electrons, and dxy + dx²−y² − (dxz + dyz)/2 − dz² is −0.15, with z along the axis of Vzz; Ir2's d orbitals hold 8.25 electrons, and dxy + dx²−y² − (dxz + dyz)/2 − dz² is +0.03, with z along the axis of Vzz. These counts move charge from anions to cations, so they compare only between sites with like neighbours, and to about 0.03 electron. A positive imbalance makes Vzz more positive, but uneven p orbitals, which aren't counted, often outweigh it.", "The isomer shift is against Ir metal, from the density at the nucleus by a straight line that is fitted to the measured shifts of 7 sites. So few sites make the known error itself unsure, and five of them are complex ions, which we calculated in salts of our own choice."]}, "run_times": {"this_property": ["r²SCAN single point with electric field gradients (10 atoms, 2,250 k-points): 60 s on 4 vCPUs (AMD EPYC).", "r²SCAN single point with electric field gradients on a coarser k-mesh as a check (10 atoms, 1,024 k-points): 86 s on 4 vCPUs (Intel Xeon).", "r²SCAN single point (10 atoms, 486 k-points): 36 s on 4 vCPUs (AMD EPYC).", "Together these used 12 vCPU-minutes."]}}